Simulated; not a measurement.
{"formula": "BaCaMgSbAs", "space_group": "Cmc2_1", "property": "quasiparticle band gap", "method": {"name": "G₀W₀ from r²SCAN, without phonons or spin–orbit coupling, but for the values that name the coupling", "program": "dft", "known_error": "In our tests on 16 semiconductors with heavy atoms, none an oxide, G₀W₀ from r²SCAN missed the measured band gap by 0.2 eV on average without spin–orbit coupling, and by 0.13 with it."}, "notes": ["For the gap with spin–orbit coupling, each band edge is moved as the coupling moves it in r²SCAN.", "The DFT code gives the quasiparticle levels, and our own scripts extrapolate them in plane waves and k-points and interpolate them onto a denser mesh of k-points.", "Coordinates of k are in the reciprocal axes of the conventional cell."], "structure": {"cell": {"a": 4.596, "b": 18.399, "c": 7.204}, "sites": [["Ba", "4a", 0, 0.1913, 0], ["Ca", "4a", 0, 0.0203, 0.2775], ["Mg", "4a", 0, 0.4113, 0.117], ["Sb", "4a", 0, 0.1648, 0.511], ["As", "4a", 0, 0.4478, 0.4893]], "relaxed_in": "r²SCAN+rVV10", "starting_structure": "a calculated one from the Open Quantum Materials Database"}, "values": {"band_gap_eV": 1.52, "gap_type": "indirect", "valence_top_at": "Γ", "conduction_bottom_at": "zone-boundary point k = (0, 1, 0)", "least_direct_gap_eV": 1.78, "least_direct_gap_at": "near k = (0, 0.47, 0)", "numerical_error_eV": 0.06, "quasiparticle_weight_at_valence_top": 0.76, "quasiparticle_weight_at_conduction_bottom": 0.78, "gap_between_the_same_states_in_r²SCAN_eV": 0.91, "gap_between_the_same_states_with_bare_exchange_eV": 5.8, "band_gap_with_spin_orbit_eV": 1.44, "least_direct_gap_with_spin_orbit_eV": 1.72}, "ground_state": {"method": "r²SCAN+rVV10", "program": "dft", "energy_above_hull_meV_per_atom": 8, "band_gap_eV": 0.89, "band_gap_with_spin_orbit_eV": 0.8, "magnetic_order": "none"}, "notes_on_the_results": {"notes": ["G₀W₀ starts from r²SCAN without rVV10, whose gap on this structure is 0.91 eV.", "On 48 k-points, with the screening and the empty bands cut off at 100 eV, G₀W₀'s gap is an unconverged 1.38 eV. Extrapolating the mesh, from 15 and 48 points, changes that by +0.02 eV. Extrapolating the basis, by runs with harder PAW files and cutoffs of up to 260 eV on a coarser mesh, and by a remainder that is fitted to higher cutoffs in small cells, changes it by +0.12 eV. The numerical error is about ±0.06 eV, mostly from the basis."]}, "run_times": {"this_property": ["G₀W₀@r²SCAN quasiparticle energies with their ground state, 4 runs (10 atoms): from 24 s (4 k-points, 752 bands, 100 eV screening cutoff) to 2.1 min (15 k-points, 752 bands, 100 eV screening cutoff) on 4 vCPUs (Intel Xeon), summing to 5.4 min.", "G₀W₀@r²SCAN quasiparticle energies with their ground state, 2 runs (10 atoms): 2.4 min (4 k-points, 2,965 bands, 260 eV screening cutoff) and 2.8 min (48 k-points, 752 bands, 100 eV screening cutoff) on 16 vCPUs (Intel Xeon).", "r²SCAN+rVV10 single point with band energies, 2 runs (10 atoms, 120 k-points): 23 s (bands at 2 k-points) and 30 s (bands at 14 k-points) on 4 vCPUs (Intel Xeon).", "r²SCAN single point, 2 runs (10 atoms): 15 s (36 k-points) and 26 s (120 k-points) on 4 vCPUs (AMD EPYC).", "r²SCAN single point with band energies (10 atoms, 120 k-points, bands at 102 k-points): 21 s on 16 vCPUs (AMD EPYC).", "r²SCAN single point with band energies, 2 runs (10 atoms, 120 k-points): 21 s (bands at 14 k-points) and 25 s (bands at 18 k-points) on 4 vCPUs (AMD EPYC).", "r²SCAN+SOC single point with band energies (10 atoms, 48 k-points, with a search for the band edges over many further k-points): 31 s on 16 vCPUs (Intel Xeon).", "r²SCAN single point with band energies (10 atoms, 120 k-points, bands at 2 k-points): 23 s on 4 vCPUs (Intel Xeon).", "Together these used 2.1 vCPU-hours."]}}